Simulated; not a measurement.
{"title": "Diffusion of Na through ScAl, by Al vacancies", "series": ["Guests in ScAl, on the Al site", "Na in intermetallic compounds, on a host atom's site"], "method": "Plane-wave PAW DFT in our DFT code, in a neutral periodic cell of the ideal crystal, of fixed size, at 0 K, with no zero-point energy or spin–orbit coupling. The learned potential PET-OMat-S 1.0 proposed starting structures, and gives none of the values. r²SCAN relaxed them with quicker settings: a 2×2×2 k-mesh, a smearing of 0.2 eV, coarser grids, larger cores for a host's late metals, and plane waves that fade out around 390 eV. r²SCAN's energies are single points at those structures, on a 5×5×5 mesh (interpolated from a coarser one) with that cutoff at 390 eV and a search for lower electronic and magnetic states, and are extrapolated from a smearing of 0.1 eV to none. PBEsol, RPBE and optB86b-vdW gave single points on the coarse mesh, with spin only where r²SCAN has moments and with those structures stretched to each one's own lattice, and take r²SCAN's correction for the mesh.", "search": "The potential found 13 forms and tried 50 paths between them. r²SCAN then made 13 relaxations, screened the saddles that could matter by single points, and made 3 climbing-image elastic bands, from bent starts. No saddle's vibrations were calculated. The search allows one vacancy, within 6.1 Å of the guest, and at most one host atom on a wrong site, so it leaves out clusters of vacancies. This is diffusion through the perfect lattice, while in a real film grain boundaries are often much faster.", "definitions": "The migration barrier is the highest saddle of the lowest path found on which the guest can travel without end, over the defect's lowest form. The pair has to travel as a whole, so the vacancy must also get round the guest, or leave it and come back. A binding energy is positive where the two attract. The activation energies are the highest saddle over the lone guest on its site, with and without the cost of making the vacancy, and hold at low temperature while few guests are paired. But where a vacancy costs less than the binding energy, most guests on these sites are paired in equilibrium, so the one with equilibrium vacancies counts from the pair, and equals the migration barrier. Clusters aren't allowed for. A guest that prefers another sort of site has to pay that difference too. A removed host atom goes to a reservoir at either of two limits. Each is where the host meets that pure element (hexagonal close-packed Sc; face-centred cubic Al) or, if that comes first, where the other element's vacancies cost nothing. Each method has its own limits, which are named as in r²SCAN. These are outer bounds, which ignore antisites, the host's other compounds and any that the guest would form. A relaxation volume is by how much the defect would swell a free crystal, and directions are on the conventional cell's three axes.", "known_errors": "Against measurements, the main method's activation energies with equilibrium vacancies, taken at a pure element's chemical potential or midway between the two and not at these records' narrower limits, were 51% off on average (2.25 eV, and at worst 101% too high, for Mo in MoSi₂) for 10 cases in TiC, ZrC, NbC, NiAl, MoSi₂, TiSi₂, CoSi₂ and TiN, and 9 were too high. That misses our mark for the values. The other functionals erred alike. The cell's size and the search's limits explain a part. The rest, which wasn't tested, is probably that real samples are off stoichiometry, and diffuse by clusters of defects or along boundaries. So diffusion in a real film may be many decades faster. The barrier wasn't checked apart from the other terms. In tests, a final mesh 1.6 times as dense moved 9 barriers by 0.01 eV on average (0.4% of their size, and 0.03 eV at most), and 21 vacancies' formation energies by 0.03 eV on average (1.4% of their size, and 0.13 eV at most). Cells of twice the size moved 14 barriers by 0.09 eV on average (3.0% of their size, and 0.39 eV at most), and 12 vacancies' formation energies by 0.07 eV on average (2.3% of their size, and 0.29 eV at most). VASP in our DFT code's place moved 7 barriers by 0.01 eV on average (0.3% of their size, and 0.02 eV at most), and 4 vacancies' formation energies by 0.01 eV on average (0.3% of their size, and 0.02 eV at most). The search can miss a lower path or form. Of 53 routes that a test searched again, twice as hard and with other potentials, 4 ended with a saddle or a resting form over 0.1 eV lower, and 2 with one that much higher, by up to 23% of the barrier. Binding energies are less sure in proportion. The denser mesh moved 7 of them by 0.03 eV on average (9% of their size, and 0.06 eV at most), and the larger cells moved 10 by 0.04 eV (10%, and 0.14 eV at most).", "doubts": ["Some of these results are doubtful; see the notes after them."], "host": {"name": "ScAl", "structure": "CsCl type", "space_group": "Pm-3m (221)", "r²SCAN lattice constants, Å": [3.371, 3.371, 3.371], "r²SCAN bulk modulus, GPa": 81, "supercell": "108 sites, at least 14.3 Å from their images", "formation energy, eV per atom": {"r²SCAN": -0.49, "PBEsol": -0.47, "RPBE": -0.43, "optB86b-vdW": -0.48}, "r²SCAN mean Bader charges, e": {"Sc": 1.28, "Al": -1.28}, "r²SCAN chemical potentials, in eV from the pure elements'": {"Sc-rich": {"Sc": 0.0, "Al": -0.98}, "Al-rich": {"Sc": -0.98, "Al": 0.0}}}, "values": {"migration barrier, eV": {"r²SCAN": 2.89, "PBEsol": 2.7, "RPBE": 2.54, "optB86b-vdW": 2.62}, "vacancy's formation energy, eV": {"against pure Al": {"r²SCAN": 1.44, "PBEsol": 1.51, "RPBE": 1.24, "optB86b-vdW": 1.44}, "Sc-rich": {"r²SCAN": 0.45, "PBEsol": 0.58, "RPBE": 0.38, "optB86b-vdW": 0.49}, "Al-rich": {"r²SCAN": 1.44, "PBEsol": 1.51, "RPBE": 1.24, "optB86b-vdW": 1.44}}, "activation energy with equilibrium vacancies, eV": {"Sc-rich": {"r²SCAN": 3.38, "PBEsol": 3.32, "RPBE": 2.93, "optB86b-vdW": 3.15}, "Al-rich": {"r²SCAN": 4.37, "PBEsol": 4.25, "RPBE": 3.8, "optB86b-vdW": 4.1}}, "binding energy of the lowest pair, eV": {"r²SCAN": -0.04, "PBEsol": -0.04, "RPBE": -0.02, "optB86b-vdW": -0.03}, "activation energy at a fixed concentration of vacancies, eV": {"r²SCAN": 2.93, "PBEsol": 2.74, "RPBE": 2.55, "optB86b-vdW": 2.65}, "r²SCAN binding energy of a pair 5.84 Å apart, eV": -0.04, "the path's highest hop that moves the guest": {"in which": "the guest moves 3.35 Å", "its top over the lowest pair, eV": {"r²SCAN": 1.23, "PBEsol": 1.16, "RPBE": 1.14, "optB86b-vdW": 1.18}}, "directions": "That barrier is for travel in all three dimensions.", "agreement": "r²SCAN, PBEsol, RPBE and optB86b-vdW put the migration barrier from 2.54 to 2.89 eV, a spread of 12% of r²SCAN's value."}, "rates": {"about": "Each is log₁₀ of a rate in s⁻¹, as ν exp(−E/kT) with that functional's energy. ν is 6.5 THz, the frequency in a sine-shaped well of the limiting hop's r²SCAN height, length and mass. That leaves out the entropy and the number of equivalent hops, which can add two or more decades, and an error of 0.1 eV is 0.75 decades at 400 °C.", "one pair's passages over the highest saddle": {"100 °C": {"r²SCAN": -26.2, "PBEsol": -23.7, "RPBE": -21.4, "optB86b-vdW": -22.6}, "400 °C": {"r²SCAN": -8.8, "PBEsol": -7.4, "RPBE": -6.2, "optB86b-vdW": -6.8}, "800 °C": {"r²SCAN": -0.7, "PBEsol": 0.1, "RPBE": 0.9, "optB86b-vdW": 0.5}}}, "the lowest form, in r²SCAN": {"form": "The guest is on a site of Al, 0.05 Å from its centre. Empty site: Al (5.8 Å from the guest).", "guest's nearest atoms' distances, Å": {"Sc": [2.94, 2.94, 2.94, 2.98, 2.98, 2.98, 3.01, 3.06], "Al": [3.3, 3.3, 3.3, 3.35, 3.35, 3.35]}, "guest's Bader charge, e": 0.68, "guest's Bader volume, Å³": 8.1, "guest's moment, μB": 0.0, "relaxation volume, Å³": 8.0, "atoms around the guest (x y z from it, Å)": "Sc 1.68 1.73 1.68; Sc -1.73 -1.68 1.68; Sc 1.68 -1.68 -1.73; Sc -1.74 1.74 1.69; Sc -1.74 -1.68 -1.74; Sc 1.68 1.74 -1.74; Sc -1.74 1.74 -1.74; Sc 1.76 -1.77 1.77; Al 3.30 0.01 -0.01; Al -0.01 -3.30 -0.01; Al -0.01 0.01 3.30; Al -0.02 0.02 -3.35; Al -0.02 3.35 -0.02; Al -3.35 0.02 -0.02"}, "the highest saddle, in r²SCAN": {"on a hop in which": "an atom of Al moves 3.41 Å", "that atom's nearest atoms' distances, Å": {"Sc": [2.65, 2.65, 2.68, 2.68]}, "guest's nearest atoms' distances, Å": {"Sc": [2.96, 2.96, 2.97, 2.97, 2.99, 2.99, 3.01, 3.01], "Al": [3.17, 3.35, 3.38, 3.42, 3.42, 3.59]}, "guest's Bader charge, e": 0.66, "guest's Bader volume, Å³": 8.3, "guest's moment, μB": 0.0, "relaxation volume, Å³": 19.4, "atoms around the guest (x y z from it, Å)": "Sc -1.76 -1.77 1.60; Sc -1.76 1.77 1.60; Sc 1.77 -1.70 -1.68; Sc 1.77 1.70 -1.68; Sc 1.46 2.01 1.66; Sc 1.47 -2.00 1.66; Sc -1.73 1.64 -1.84; Sc -1.73 -1.64 -1.84; Al -0.07 0.00 3.17; Al -3.35 0.00 -0.07; Al 0.12 0.00 -3.38; Al -0.10 -3.41 -0.23; Al -0.10 3.41 -0.23"}, "path": {"about": "Energies here are r²SCAN's with the quicker settings, over form A, which is the lowest with the final ones. These hops can be repeated without end, and each round advances the guest by 1.95 Å along [1 1 1] on average.", "forms": {"A": {"energy, eV": 0.0, "form": "The guest is on a site of Al, 0.05 Å from its centre. Empty site: Al (5.8 Å from the guest)."}, "B": {"energy, eV": 0.06, "form": "The guest is on a site of Al, 0.03 Å from its centre. Empty site: Al (4.7 Å from the guest)."}, "C": {"energy, eV": 0.41, "form": "The guest is on a site of Al, 0.01 Å from its centre. Empty site: Al (3.4 Å from the guest)."}}, "hops": [{"from": "A", "to": "B", "in which": "an atom of Al moves 3.39 Å", "top, eV": 2.74}, {"from": "B", "to": "C", "in which": "an atom of Al moves 3.41 Å", "top, eV": 2.84}, {"from": "C", "to": "C", "in which": "the guest moves 3.35 Å", "top, eV": 1.22}, {"from": "C", "to": "B", "in which": "an atom of Al moves 3.41 Å", "top, eV": 2.84}, {"from": "B", "to": "A", "in which": "an atom of Al moves 3.39 Å", "top, eV": 2.74}]}, "notes_on_the_results": {"doubts": ["With the highest saddle the whole cell distorts (its far half by 0.10 Å), so that energy may depend much on the cell's size.", "A host atom's hop limits the path, and atoms can take wrong sites well under its top. Cycles with two host atoms on wrong sites weren't tried, so the barrier is an upper bound."]}, "run_times": ["r²SCAN relaxation of the perfect supercell, in our DFT code (108 atoms): 83 s on 16 vCPUs (AMD EPYC).", "r²SCAN single points at the full cutoff, on the fine mesh with a search for lower electronic states, and on the coarse mesh, in our DFT code, 8 runs (107 to 108 atoms): 26 to 41 s each on one H100.", "single points in PBEsol, RPBE, optB86b-vdW, in our DFT code, 4 runs (107 to 108 atoms): 12 to 48 s each on one H100.", "relaxations of a reference crystal or molecule in each functional, in our DFT code, 8 runs (1 to 2 atoms): 5 to 22 s each on 8 vCPUs (AMD EPYC, Intel Xeon).", "a search for forms and paths with the learned potential PET-OMat-S 1.0, which only proposes structures (107 atoms): 469 s on 8 vCPUs (Intel Xeon).", "a stretch of the search for the lowest path, which is many r²SCAN relaxations and elastic bands, in our DFT code (107 atoms): 84 s on one H100.", "a search for single sites' forms with the learned potential PET-OMat-S 1.0, which only proposes structures, 2 runs (107 to 108 atoms): 41 to 127 s each on 4 vCPUs (AMD EPYC, Intel Xeon).", "r²SCAN relaxations of one site, in our DFT code, 2 runs (107 to 108 atoms): 65 to 117 s each on 8 vCPUs (AMD EPYC, AMD EPYC 9755)."]}